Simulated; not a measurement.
{"formula": "SrReH9", "space_group": "P6_3/mmc", "property": "band gap under pressure", "method": {"name": "r²SCAN, from cells of slightly less and more volume with the shape and atoms relaxed, at 0 K", "program": "dft", "known_error": "In our tests of r²SCAN on nine mostly stiff crystals without moments, the gap's dE/d ln V was on average 1.0 eV from the measured one and its dE/dP 7 meV per GPa, though a soft crystal's error per GPa can be many times that."}, "notes": ["The slopes leave out spin–orbit coupling, which can change them.", "The remaining notes are on the crystal's structure and ground state.", "The gap in r²SCAN is typically 20 to 30% too narrow, by our tests.", "With spin–orbit coupling a gap in r²SCAN is usually too narrow, so it needn't be nearer the real one than the gap without."], "values": {"gap_slope_with_pressure_meV_per_GPa": -59.4, "gap_slope_with_log_volume_eV": 2.3, "least_direct_gap_slope_with_log_volume_eV": 2.3, "hydrostatic_bulk_modulus_GPa": 38.7}, "structure": {"cell": {"a": 5.006, "c": 9.219}, "sites": [["Sr", "2a", 0, 0, 0], ["Re", "2c", "1/3", "2/3", 0.25], ["H", "6h", 0.1426, 0.2852, 0.25], ["H", "12k", 0.4724, 0.9448, 0.1203]], "relaxed_in": "r²SCAN", "starting_structure": "a guess, made by putting other elements into another crystal's structure, and relaxing or resizing it with learned potentials"}, "ground_state": {"method": "r²SCAN", "program": "dft", "energy_above_hull_meV_per_atom": 0, "band_gap_eV": 4.15, "band_gap_with_spin_orbit_eV": 3.88, "magnetic_order": "none"}, "notes_on_the_results": {"notes": ["With 2% less and more volume (steps of 0.02 in ln V), and the shape and atoms relaxed, the pressure changes by +0.81 and −0.74 GPa, which is a bulk modulus of 38.7 GPa. Each 1% of volume changes a by 0.39% and c by 0.22%.", "The r²SCAN gap changes by −47 meV when squeezed and by +44 meV when stretched, so dE/d ln V is 2.30 eV and dE/dP is −59.4 meV per GPa.", "The gap stays direct, so the least direct gap has nearly the same slope."]}, "run_times": {"this_property": ["r²SCAN relaxation in a fixed cell, 5 runs (22 atoms, 256 k-points): from 4 s (1 step) to 12 s (4 steps) on 16 vCPUs, summing to 46 s.", "r²SCAN single point with band energies, 3 runs (22 atoms, 75 k-points, bands at 21 k-points): 11 s each on 4 vCPUs (Intel Xeon), summing to 33 s.", "Together these used 14 vCPU-minutes."]}}